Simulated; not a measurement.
{"formula": "KIn3O2F6", "space_group": "P-3m1", "property": "spin–orbit splittings at the band edges", "method": {"name": "r²SCAN with spin–orbit coupling", "program": "dft", "known_error": "In our tests on 11 semiconductors with no atom heavier than tellurium, r²SCAN's split-off energies were typically 5% under the measured ones (in Carrier and Wei, arXiv:cond-mat/0403409), while its gaps are usually too narrow, and its spin splittings have had only one test against measurement (Sakano et al., arXiv:1205.3005)."}, "notes": ["The bands, and so the gap, were made self-consistent with spin–orbit coupling, with no atom moved.", "The crystal has an inversion, which with time reversal keeps every level twofold, so no band's spins are split.", "Coordinates of k are in the reciprocal axes of the conventional cell.", "The remaining notes are on the crystal's structure and ground state.", "The gap of a halide in r²SCAN is typically 25 to 35% too narrow, by our tests."], "values": {"r²SCAN_gap_without_the_coupling_eV": 3.71, "r²SCAN_gap_with_the_coupling_eV": 3.71, "valence_top_at": "near k = (0, 0, 0.42)", "conduction_bottom_at": "Γ", "valence_spin_splitting_meV": 0, "valence_spin_splitting_coefficient_α_eV_Å": 0, "conduction_spin_splitting_meV": 0, "conduction_spin_splitting_coefficient_α_eV_Å": 0}, "structure": {"cell": {"a": 6.467, "c": 5.928}, "sites": [["K", "1a", 0, 0, 0], ["In", "3f", 0.5, 0, 0.5], ["O", "2d", "1/3", "2/3", 0.3434], ["F", "6i", 0.1732, 0.8268, 0.6946]], "relaxed_in": "r²SCAN", "starting_structure": "a calculated one, made by putting other elements into a structure from the Materials Project or the Crystallography Open Database and relaxing it with the learned potential PET-OMat"}, "ground_state": {"method": "r²SCAN", "program": "dft", "energy_above_hull_meV_per_atom": 74, "magnetic_order": "none"}, "notes_on_the_results": {"notes": ["Without the coupling, neither edge is a threefold level that lies clear of the other bands, so no split-off energy is given."]}, "run_times": {"this_property": ["r²SCAN+SOC single point with band energies (12 atoms, 48 k-points, with a search for the band edges over many further k-points): 9 s on 16 vCPUs (Intel Xeon)."]}}